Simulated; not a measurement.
{"material": "amorphous Ge₀.₉Sc₀.₁O₁.₄₂N₀.₃₅ on 4H-SiC", "family": "amorphous insulators on GaN and silicon carbide", "design": {"channel": "4H-SiC", "host": "Ge", "guest": "Sc", "share": 0.1, "nitrogen": 0.2}, "what": "one periodic stack of amorphous Ge₀.₉Sc₀.₁O₁.₄₂N₀.₃₅ and 4H-SiC(0001), with two interfaces", "formula": "Sc4C120Ge36H24N16O66Si120", "method": "Quenched from the melt with the learned potential PET-MAD, and partly relaxed in r²SCAN with the channel's inner planes held. The barriers use this stack's line-up, HSE06 edges for the channel, and dielectric-dependent PBE0 edges for the vibrating glass. The channel is two mirrored halves, whose backs are capped with hydrogen and face each other across a gap.", "check_against_measurements": {"summary": "Barriers for holes were compared with 18 photoemission values from three groups, mostly of simple oxides on GaN. A change of insulator within one group's values was 0.63 eV off, against 1.03 eV for predicting no change, but among the metal oxides alone it was hardly better than predicting no change. Barriers for electrons failed the same check (1.6 eV off, no better than no change), and oxynitrides, the interface's own dipole and the other properties are unchecked.", "properties": {"barrier for holes": {"bar": "missed, with an error in a change of 0.63 eV, where 0.5 was allowed and predicting no change gives 1.03", "least_change_taken_as_resolved": "0.65 eV"}}, "failed": {"barrier for electrons": "an error in a change of 1.63 eV, against a bar of 0.50 and 1.60 for predicting no change"}}, "known_limit": "Against 12 measured cases on GaN and SiC, ten of this method's conduction edges were within about 0.8 eV, as often high as low. MgO's was about 3 eV too low, and that of an oxide of Al and Ti 1.5 eV too high. So a change in the barrier for electrons between insulators was no better than predicting none.", "caveats": ["By our own rule, a cell is partly crystallised if its cations' strongest Bragg peak is over half a perfect crystal's. Glassy ones have 0.15 to 0.4 of it, and some lie between.", "The hybrid's gaps of these glasses can miss those of real films by about 2 eV either way. Silica's is 9.9 eV against a measured 8.9 (Afanas'ev and Stesmans, 2000), and MgO's barriers on GaN are 2.3 eV for holes and 0.1 for electrons, against a measured 1.2 and 2.8 (Supardan and colleagues, 2019)."], "quench_ps": 14.1, "partly_crystallised": false, "strongest_bragg_peak_of_the_cations": 0.282, "barriers_ev": {"electrons": -0.412, "holes": 2.417}, "r2scan_gap_at_one_k_point_ev": 1.435, "largest_force_left_ev_angstrom": 0.048, "structure_from_learned_potential": {"lattice_angstrom": [[9.228, 5.328, 0.0], [-9.228, 5.328, 0.0], [0.0, 0.0, 47.332]], "sites_fractional": [["Si", 0.0059, 0.5031, 0.5802], ["Si", 0.1689, 0.8399, 0.5788], ["Si", 0.0047, 0.0018, 0.5792], ["Si", 0.1684, 0.3328, 0.5767], ["Si", 0.3329, 0.6702, 0.5775], ["Si", 0.3372, 0.1689, 0.5782], ["Si", 0.5011, 0.5097, 0.5806], ["Si", 0.6719, 0.8405, 0.5769], ["Si", 0.5056, 0.004, 0.5789], ["Si", 0.6664, 0.3335, 0.5804], ["Si", 0.8338, 0.6705, 0.5817], ["Si", 0.8386, 0.1678, 0.581], ["C", 0.1671, 0.6711, 0.5659], ["C", 0.3382, 0.0036, 0.5652], ["C", 0.1704, 0.1663, 0.5649], ["C", 0.3346, 0.5032, 0.5652], ["C", 0.5007, 0.8367, 0.5647], ["C", 0.5019, 0.34, 0.5671], ["C", 0.6691, 0.6692, 0.5659], ["C", 0.8404, 0.0053, 0.5654], ["C", 0.6718, 0.1701, 0.5663], ["C", 0.8352, 0.5022, 0.5683], ["C", 0.9994, 0.8335, 0.566], ["C", 0.0014, 0.3354, 0.5659], ["Si", 0.1664, 0.6673, 0.5259], ["Si", 0.3343, 0.0005, 0.5257], ["Si", 0.1671, 0.1659, 0.5254], ["Si", 0.3341, 0.5007, 0.5256], ["Si", 0.4998, 0.8342, 0.5254], ["Si", 0.5003, 0.335, 0.5264], ["Si", 0.6673, 0.6665, 0.5262], ["Si", 0.8349, 0.0013, 0.5259], ["Si", 0.6679, 0.1673, 0.5263], ["Si", 0.8335, 0.5004, 0.527], ["Si", 0.999, 0.8329, 0.5262], ["Si", 0.9994, 0.3335, 0.5261], ["C", 0.1667, 0.5, 0.5126], ["C", 0.3333, 0.8333, 0.5126], ["C", 0.1667, 1.0, 0.5126], ["C", 0.3333, 0.3333, 0.5126], ["C", 0.5, 0.6667, 0.5126], ["C", 0.5, 0.1667, 0.5126], ["C", 0.6667, 0.5, 0.5126], ["C", 0.8333, 0.8333, 0.5126], ["C", 0.6667, 1.0, 0.5126], ["C", 0.8333, 0.3333, 0.5126], ["C", 0.0, 0.6667, 0.5126], ["C", 0.0, 0.1667, 0.5126], ["Si", 0.1667, 0.5, 0.4726], ["Si", 0.3333, 0.8333, 0.4726], ["Si", 0.1667, 1.0, 0.4726], ["Si", 0.3333, 0.3333, 0.4726], ["Si", 0.5, 0.6667, 0.4726], ["Si", 0.5, 0.1667, 0.4726], ["Si", 0.6667, 0.5, 0.4726], ["Si", 0.8333, 0.8333, 0.4726], ["Si", 0.6667, 1.0, 0.4726], ["Si", 0.8333, 0.3333, 0.4726], ["Si", 0.0, 0.6667, 0.4726], ["Si", 0.0, 0.1667, 0.4726], ["C", 0.1667, 0.6667, 0.4593], ["C", 0.3333, 0.0, 0.4593], ["C", 0.1667, 0.1667, 0.4593], ["C", 0.3333, 0.5, 0.4593], ["C", 0.5, 0.8333, 0.4593], ["C", 0.5, 0.3333, 0.4593], ["C", 0.6667, 0.6667, 0.4593], ["C", 0.8333, 0.0, 0.4593], ["C", 0.6667, 0.1667, 0.4593], ["C", 0.8333, 0.5, 0.4593], ["C", 0.0, 0.8333, 0.4593], ["C", 0.0, 0.3333, 0.4593], ["Si", 0.1667, 0.6667, 0.4194], ["Si", 0.3333, 0.0, 0.4194], ["Si", 0.1667, 0.1667, 0.4194], ["Si", 0.3333, 0.5, 0.4194], ["Si", 0.5, 0.8333, 0.4194], ["Si", 0.5, 0.3333, 0.4194], ["Si", 0.6667, 0.6667, 0.4194], ["Si", 0.8333, 0.0, 0.4194], ["Si", 0.6667, 0.1667, 0.4194], ["Si", 0.8333, 0.5, 0.4194], ["Si", 0.0, 0.8333, 0.4194], ["Si", 0.0, 0.3333, 0.4194], ["C", 1.0, 0.5, 0.4062], ["C", 0.1667, 0.8333, 0.4062], ["C", 0.0, 0.0, 0.4062], ["C", 0.1667, 0.3333, 0.4062], ["C", 0.3333, 0.6667, 0.4062], ["C", 0.3333, 0.1667, 0.4062], ["C", 0.5, 0.5, 0.4062], ["C", 0.6667, 0.8333, 0.4062], ["C", 0.5, 1.0, 0.4062], ["C", 0.6667, 0.3333, 0.4062], ["C", 0.8333, 0.6667, 0.4062], ["C", 0.8333, 0.1667, 0.4062], ["Si", 1.0, 0.5, 0.3662], ["Si", 0.1667, 0.8333, 0.3662], ["Si", 0.0, 0.0, 0.3662], ["Si", 0.1667, 0.3333, 0.3662], ["Si", 0.3333, 0.6667, 0.3662], ["Si", 0.3333, 0.1667, 0.3662], ["Si", 0.5, 0.5, 0.3662], ["Si", 0.6667, 0.8333, 0.3662], ["Si", 0.5, 1.0, 0.3662], ["Si", 0.6667, 0.3333, 0.3662], ["Si", 0.8333, 0.6667, 0.3662], ["Si", 0.8333, 0.1667, 0.3662], ["C", 0.1667, 0.6667, 0.3529], ["C", 0.3333, 0.0, 0.3529], ["C", 0.1667, 0.1667, 0.3529], ["C", 0.3333, 0.5, 0.3529], ["C", 0.5, 0.8333, 0.3529], ["C", 0.5, 0.3333, 0.3529], ["C", 0.6667, 0.6667, 0.3529], ["C", 0.8333, 0.0, 0.3529], ["C", 0.6667, 0.1667, 0.3529], ["C", 0.8333, 0.5, 0.3529], ["C", 0.0, 0.8333, 0.3529], ["C", 0.0, 0.3333, 0.3529], ["H", 0.1667, 0.6667, 0.3303], ["H", 0.3333, 0.0, 0.3303], ["H", 0.1667, 0.1667, 0.3303], ["H", 0.3333, 0.5, 0.3303], ["H", 0.5, 0.8333, 0.3303], ["H", 0.5, 0.3333, 0.3303], ["H", 0.6667, 0.6667, 0.3303], ["H", 0.8333, 0.0, 0.3303], ["H", 0.6667, 0.1667, 0.3303], ["H", 0.8333, 0.5, 0.3303], ["H", 0.0, 0.8333, 0.3303], ["H", 0.0, 0.3333, 0.3303], ["Si", 0.9971, 0.4967, 0.9976], ["Si", 0.1738, 0.8475, 0.996], ["Si", 0.997, 0.0016, 0.9999], ["Si", 0.162, 0.3367, 0.0005], ["Si", 0.336, 0.6728, 0.9985], ["Si", 0.333, 0.1742, 0.0005], ["Si", 0.4981, 0.503, 0.001], ["Si", 0.662, 0.8322, 0.0009], ["Si", 0.5019, 0.0016, 0.0033], ["Si", 0.6618, 0.3291, 0.0004], ["Si", 0.8334, 0.6701, 0.9989], ["Si", 0.8318, 0.1663, 0.0024], ["C", 0.1654, 0.6715, 0.0096], ["C", 0.3347, 0.0061, 0.013], ["C", 0.1634, 0.1688, 0.0135], ["C", 0.3309, 0.5039, 0.0133], ["C", 0.4983, 0.8332, 0.0146], ["C", 0.4998, 0.3369, 0.014], ["C", 0.6672, 0.6679, 0.0135], ["C", 0.8307, 0.9989, 0.014], ["C", 0.667, 0.1678, 0.0151], ["C", 0.8321, 0.501, 0.0113], ["C", 0.0031, 0.8363, 0.0119], ["C", 0.9977, 0.3351, 0.014], ["Si", 0.1661, 0.6678, 0.0516], ["Si", 0.3326, 0.0007, 0.0531], ["Si", 0.1659, 0.1669, 0.0532], ["Si", 0.3327, 0.501, 0.0531], ["Si", 0.4996, 0.8326, 0.0538], ["Si", 0.5, 0.3339, 0.0534], ["Si", 0.667, 0.6667, 0.0532], ["Si", 0.833, 0.9996, 0.0535], ["Si", 0.6668, 0.167, 0.0542], ["Si", 0.8334, 0.5005, 0.0523], ["Si", 0.0012, 0.8337, 0.0524], ["Si", 0.0001, 0.3341, 0.0535], ["C", 0.1667, 0.5, 0.0664], ["C", 0.3333, 0.8333, 0.0664], ["C", 0.1667, 1.0, 0.0664], ["C", 0.3333, 0.3333, 0.0664], ["C", 0.5, 0.6667, 0.0664], ["C", 0.5, 0.1667, 0.0664], ["C", 0.6667, 0.5, 0.0664], ["C", 0.8333, 0.8333, 0.0664], ["C", 0.6667, 1.0, 0.0664], ["C", 0.8333, 0.3333, 0.0664], ["C", 0.0, 0.6667, 0.0664], ["C", 0.0, 0.1667, 0.0664], ["Si", 0.1667, 0.5, 0.1064], ["Si", 0.3333, 0.8333, 0.1064], ["Si", 0.1667, 1.0, 0.1064], ["Si", 0.3333, 0.3333, 0.1064], ["Si", 0.5, 0.6667, 0.1064], ["Si", 0.5, 0.1667, 0.1064], ["Si", 0.6667, 0.5, 0.1064], ["Si", 0.8333, 0.8333, 0.1064], ["Si", 0.6667, 1.0, 0.1064], ["Si", 0.8333, 0.3333, 0.1064], ["Si", 0.0, 0.6667, 0.1064], ["Si", 0.0, 0.1667, 0.1064], ["C", 0.1667, 0.6667, 0.1197], ["C", 0.3333, 0.0, 0.1197], ["C", 0.1667, 0.1667, 0.1197], ["C", 0.3333, 0.5, 0.1197], ["C", 0.5, 0.8333, 0.1197], ["C", 0.5, 0.3333, 0.1197], ["C", 0.6667, 0.6667, 0.1197], ["C", 0.8333, 0.0, 0.1197], ["C", 0.6667, 0.1667, 0.1197], ["C", 0.8333, 0.5, 0.1197], ["C", 0.0, 0.8333, 0.1197], ["C", 0.0, 0.3333, 0.1197], ["Si", 0.1667, 0.6667, 0.1596], ["Si", 0.3333, 0.0, 0.1596], ["Si", 0.1667, 0.1667, 0.1596], ["Si", 0.3333, 0.5, 0.1596], ["Si", 0.5, 0.8333, 0.1596], ["Si", 0.5, 0.3333, 0.1596], ["Si", 0.6667, 0.6667, 0.1596], ["Si", 0.8333, 0.0, 0.1596], ["Si", 0.6667, 0.1667, 0.1596], ["Si", 0.8333, 0.5, 0.1596], ["Si", 0.0, 0.8333, 0.1596], ["Si", 0.0, 0.3333, 0.1596], ["C", 1.0, 0.5, 0.1728], ["C", 0.1667, 0.8333, 0.1728], ["C", 0.0, 0.0, 0.1728], ["C", 0.1667, 0.3333, 0.1728], ["C", 0.3333, 0.6667, 0.1728], ["C", 0.3333, 0.1667, 0.1728], ["C", 0.5, 0.5, 0.1728], ["C", 0.6667, 0.8333, 0.1728], ["C", 0.5, 1.0, 0.1728], ["C", 0.6667, 0.3333, 0.1728], ["C", 0.8333, 0.6667, 0.1728], ["C", 0.8333, 0.1667, 0.1728], ["Si", 1.0, 0.5, 0.2128], ["Si", 0.1667, 0.8333, 0.2128], ["Si", 0.0, 0.0, 0.2128], ["Si", 0.1667, 0.3333, 0.2128], ["Si", 0.3333, 0.6667, 0.2128], ["Si", 0.3333, 0.1667, 0.2128], ["Si", 0.5, 0.5, 0.2128], ["Si", 0.6667, 0.8333, 0.2128], ["Si", 0.5, 1.0, 0.2128], ["Si", 0.6667, 0.3333, 0.2128], ["Si", 0.8333, 0.6667, 0.2128], ["Si", 0.8333, 0.1667, 0.2128], ["C", 0.1667, 0.6667, 0.2261], ["C", 0.3333, 0.0, 0.2261], ["C", 0.1667, 0.1667, 0.2261], ["C", 0.3333, 0.5, 0.2261], ["C", 0.5, 0.8333, 0.2261], ["C", 0.5, 0.3333, 0.2261], ["C", 0.6667, 0.6667, 0.2261], ["C", 0.8333, 0.0, 0.2261], ["C", 0.6667, 0.1667, 0.2261], ["C", 0.8333, 0.5, 0.2261], ["C", 0.0, 0.8333, 0.2261], ["C", 0.0, 0.3333, 0.2261], ["H", 0.1667, 0.6667, 0.2487], ["H", 0.3333, 0.0, 0.2487], ["H", 0.1667, 0.1667, 0.2487], ["H", 0.3333, 0.5, 0.2487], ["H", 0.5, 0.8333, 0.2487], ["H", 0.5, 0.3333, 0.2487], ["H", 0.6667, 0.6667, 0.2487], ["H", 0.8333, 0.0, 0.2487], ["H", 0.6667, 0.1667, 0.2487], ["H", 0.8333, 0.5, 0.2487], ["H", 0.0, 0.8333, 0.2487], ["H", 0.0, 0.3333, 0.2487], ["O", 0.6668, 0.9451, 0.8144], ["O", 0.7584, 0.8266, 0.6604], ["O", 0.9594, 0.635, 0.7752], ["Ge", 0.22, 0.5812, 0.7919], ["Ge", 0.3295, 0.2642, 0.8907], ["Ge", 0.9031, 0.2218, 0.8818], ["O", 0.1794, 0.5854, 0.7556], ["N", 0.0536, 0.4752, 0.8109], ["Ge", 0.9089, 0.5655, 0.6947], ["O", 0.0247, 0.5093, 0.6144], ["N", 0.4122, 0.2839, 0.7591], ["O", 0.8291, 0.859, 0.914], ["Ge", 0.0263, 0.5951, 0.7445], ["Ge", 0.3575, 0.8396, 0.6646], ["N", 0.9362, 0.4024, 0.8757], ["O", 0.3582, 0.7007, 0.9642], ["N", 0.0506, 0.7282, 0.7173], ["Ge", 0.0711, 0.1114, 0.6899], ["O", 0.954, 0.9495, 0.7075], ["N", 0.3267, 0.1918, 0.9646], ["O", 0.2827, 0.8981, 0.8894], ["O", 0.4193, 0.7813, 0.9092], ["O", 0.4984, 0.5374, 0.6156], ["N", 0.6567, 0.8246, 0.9644], ["Ge", 0.0863, 0.5199, 0.6487], ["O", 0.1922, 0.6873, 0.6656], ["O", 0.9329, 0.93, 0.8136], ["Ge", 0.981, 0.3068, 0.9463], ["Ge", 0.3396, 0.3218, 0.7919], ["Ge", 0.0009, 0.8532, 0.7323], ["O", 0.6426, 0.316, 0.6148], ["O", 0.0236, 0.0088, 0.6139], ["O", 0.3346, 0.9903, 0.6548], ["Sc", 0.5271, 0.017, 0.8883], ["N", 0.1555, 0.3398, 0.964], ["O", 0.8293, 0.1687, 0.9674], ["Ge", 0.3239, 0.3527, 0.9509], ["Ge", 0.4981, 0.1609, 0.6316], ["Ge", 0.4581, 0.1115, 0.6955], ["N", 0.4626, 0.2795, 0.8123], ["O", 0.6435, 0.2975, 0.9668], ["O", 0.9766, 0.9888, 0.9653], ["Ge", 0.1322, 0.1784, 0.8418], ["Sc", 0.547, 0.9781, 0.7364], ["Ge", 0.8871, 0.4948, 0.8002], ["N", 0.2028, 0.0859, 0.9088], ["O", 0.2625, 0.3261, 0.8625], ["O", 0.8802, 0.0481, 0.7652], ["O", 0.8324, 0.6869, 0.9641], ["O", 0.9676, 0.1381, 0.8565], ["N", 0.4679, 0.0225, 0.8422], ["N", 0.6661, 0.8515, 0.6118], ["O", 0.6475, 0.6848, 0.8059], ["Ge", 0.2386, 0.7146, 0.8958], ["Sc", 0.7536, 0.9939, 0.6448], ["O", 0.0032, 0.2371, 0.9139], ["O", 0.1777, 0.3259, 0.6104], ["Ge", 0.0205, 0.0436, 0.784], ["O", 0.7285, 0.7915, 0.8604], ["O", 0.4262, 0.9243, 0.6986], ["O", 0.4734, 0.1108, 0.9244], ["O", 0.8292, 0.6696, 0.6164], ["Sc", 0.8811, 0.4946, 0.9095], ["Ge", 0.6434, 0.1598, 0.9447], ["O", 0.7324, 0.349, 0.7844], ["Ge", 0.1582, 0.9555, 0.8798], ["Ge", 0.8464, 0.7352, 0.6516], ["Ge", 0.2578, 0.1574, 0.7376], ["Ge", 0.5153, 0.6988, 0.7873], ["O", 0.3421, 0.1568, 0.6139], ["O", 0.162, 0.2298, 0.7192], ["O", 0.9947, 0.7982, 0.8756], ["O", 0.5823, 0.8041, 0.7561], ["O", 0.3379, 0.6739, 0.6124], ["O", 0.6358, 0.0036, 0.9256], ["Ge", 0.8163, 0.7438, 0.8862], ["Ge", 0.1103, 0.2495, 0.6428], ["O", 0.0904, 0.6299, 0.9167], ["O", 0.8484, 0.1595, 0.6152], ["O", 0.7219, 0.1038, 0.8758], ["O", 0.7536, 0.5704, 0.8974], ["O", 0.3568, 0.5066, 0.7871], ["O", 0.7136, 0.9897, 0.7176], ["Ge", 0.4992, 0.946, 0.8124], ["O", 0.2015, 0.8884, 0.9611], ["N", 0.1493, 0.2136, 0.8027], ["O", 0.5152, 0.9974, 0.9687], ["O", 0.3774, 0.3976, 0.9159], ["O", 0.4686, 0.2407, 0.8747], ["O", 0.7832, 0.6031, 0.6793], ["O", 0.5012, 0.8069, 0.6573], ["O", 0.4807, 0.4963, 0.9668], ["Ge", 0.7723, 0.9066, 0.7411], ["O", 0.8874, 0.4523, 0.7249], ["O", 0.93, 0.4638, 0.6684], ["N", 0.1231, 0.9951, 0.7584], ["O", 0.5641, 0.2162, 0.6668], ["O", 0.9836, 0.4644, 0.9634], ["Ge", 0.8211, 0.8381, 0.95], ["O", 0.9515, 0.1462, 0.6673], ["Ge", 0.5126, 0.8398, 0.9452], ["Ge", 0.5417, 0.2394, 0.7806], ["Ge", 0.5072, 0.7052, 0.6264], ["O", 0.8207, 0.7729, 0.7462], ["O", 0.5148, 0.054, 0.7799], ["Ge", 0.7537, 0.849, 0.8256], ["O", 0.1716, 0.8564, 0.6128], ["O", 0.031, 0.8424, 0.6597], ["O", 0.7976, 0.2934, 0.9253], ["O", 0.1677, 0.4205, 0.6588], ["O", 0.2885, 0.0782, 0.7079], ["O", 0.5138, 0.019, 0.6142], ["O", 0.5618, 0.1645, 0.7267], ["Ge", 0.405, 0.1494, 0.8414], ["Ge", 0.155, 0.9821, 0.6367], ["N", 0.3877, 0.7509, 0.8013], ["Ge", 0.0308, 0.522, 0.8482], ["Ge", 0.2939, 0.0529, 0.9396], ["O", 0.2076, 0.6529, 0.8601], ["N", 0.2039, 0.0534, 0.8464], ["O", 0.8915, 0.5619, 0.834], ["N", 0.1918, 0.1491, 0.6592]]}, "structure_after_r2scan": {"lattice_angstrom": [[9.228, 5.328, 0.0], [-9.228, 5.328, 0.0], [0.0, 0.0, 47.332]], "sites_fractional": [["Si", 0.0054, 0.5, 0.5798], ["Si", 0.1692, 0.8374, 0.5785], ["Si", 0.0045, 1.0, 0.5792], ["Si", 0.1683, 0.3307, 0.5768], ["Si", 0.3323, 0.6678, 0.5774], ["Si", 0.3376, 0.1665, 0.5781], ["Si", 0.5008, 0.5064, 0.5802], ["Si", 0.6704, 0.8379, 0.5772], ["Si", 0.5046, 0.0019, 0.5787], ["Si", 0.6682, 0.3333, 0.5797], ["Si", 0.8341, 0.6681, 0.5811], ["Si", 0.8379, 0.1656, 0.5806], ["C", 0.1668, 0.6688, 0.5659], ["C", 0.3375, 0.0014, 0.5651], ["C", 0.1704, 0.1647, 0.5652], ["C", 0.334, 0.5007, 0.5652], ["C", 0.5001, 0.8347, 0.5647], ["C", 0.5021, 0.3377, 0.5669], ["C", 0.6691, 0.6674, 0.5659], ["C", 0.8395, 0.0026, 0.5656], ["C", 0.6713, 0.1684, 0.5662], ["C", 0.8361, 0.5009, 0.5678], ["C", 0.9999, 0.8323, 0.5661], ["C", 0.0016, 0.3331, 0.5659], ["Si", 0.1664, 0.667, 0.5258], ["Si", 0.3341, 0.0001, 0.5256], ["Si", 0.1672, 0.1656, 0.5255], ["Si", 0.3338, 0.5002, 0.5256], ["Si", 0.4997, 0.8339, 0.5254], ["Si", 0.5002, 0.3345, 0.5262], ["Si", 0.6672, 0.6663, 0.5261], ["Si", 0.8348, 0.0006, 0.5259], ["Si", 0.6679, 0.1669, 0.5262], ["Si", 0.8337, 0.5001, 0.5267], ["Si", 0.9991, 0.8328, 0.5261], ["Si", 0.9994, 0.333, 0.526], ["C", 0.1667, 0.5, 0.5126], ["C", 0.3333, 0.8333, 0.5126], ["C", 0.1667, 1.0, 0.5126], ["C", 0.3333, 0.3333, 0.5126], ["C", 0.5, 0.6667, 0.5126], ["C", 0.5, 0.1667, 0.5126], ["C", 0.6667, 0.5, 0.5126], ["C", 0.8333, 0.8333, 0.5126], ["C", 0.6667, 1.0, 0.5126], ["C", 0.8333, 0.3333, 0.5126], ["C", 0.0, 0.6667, 0.5126], ["C", 0.0, 0.1667, 0.5126], ["Si", 0.1667, 0.5, 0.4726], ["Si", 0.3333, 0.8333, 0.4726], ["Si", 0.1667, 1.0, 0.4726], ["Si", 0.3333, 0.3333, 0.4726], ["Si", 0.5, 0.6667, 0.4726], ["Si", 0.5, 0.1667, 0.4726], ["Si", 0.6667, 0.5, 0.4726], ["Si", 0.8333, 0.8333, 0.4726], ["Si", 0.6667, 1.0, 0.4726], ["Si", 0.8333, 0.3333, 0.4726], ["Si", 0.0, 0.6667, 0.4726], ["Si", 0.0, 0.1667, 0.4726], ["C", 0.1667, 0.6667, 0.4593], ["C", 0.3333, 0.0, 0.4593], ["C", 0.1667, 0.1667, 0.4593], ["C", 0.3333, 0.5, 0.4593], ["C", 0.5, 0.8333, 0.4593], ["C", 0.5, 0.3333, 0.4593], ["C", 0.6667, 0.6667, 0.4593], ["C", 0.8333, 0.0, 0.4593], ["C", 0.6667, 0.1667, 0.4593], ["C", 0.8333, 0.5, 0.4593], ["C", 0.0, 0.8333, 0.4593], ["C", 0.0, 0.3333, 0.4593], ["Si", 0.1667, 0.6667, 0.4194], ["Si", 0.3333, 0.0, 0.4194], ["Si", 0.1667, 0.1667, 0.4194], ["Si", 0.3333, 0.5, 0.4194], ["Si", 0.5, 0.8333, 0.4194], ["Si", 0.5, 0.3333, 0.4194], ["Si", 0.6667, 0.6667, 0.4194], ["Si", 0.8333, 0.0, 0.4194], ["Si", 0.6667, 0.1667, 0.4194], ["Si", 0.8333, 0.5, 0.4194], ["Si", 0.0, 0.8333, 0.4194], ["Si", 0.0, 0.3333, 0.4194], ["C", 1.0, 0.5, 0.4062], ["C", 0.1667, 0.8333, 0.4062], ["C", 0.0, 0.0, 0.4062], ["C", 0.1667, 0.3333, 0.4062], ["C", 0.3333, 0.6667, 0.4062], ["C", 0.3333, 0.1667, 0.4062], ["C", 0.5, 0.5, 0.4062], ["C", 0.6667, 0.8333, 0.4062], ["C", 0.5, 1.0, 0.4062], ["C", 0.6667, 0.3333, 0.4062], ["C", 0.8333, 0.6667, 0.4062], ["C", 0.8333, 0.1667, 0.4062], ["Si", 1.0, 0.5, 0.3662], ["Si", 0.1667, 0.8333, 0.3662], ["Si", 0.0, 0.0, 0.3662], ["Si", 0.1667, 0.3333, 0.3662], ["Si", 0.3333, 0.6667, 0.3662], ["Si", 0.3333, 0.1667, 0.3662], ["Si", 0.5, 0.5, 0.3662], ["Si", 0.6667, 0.8333, 0.3662], ["Si", 0.5, 1.0, 0.3662], ["Si", 0.6667, 0.3333, 0.3662], ["Si", 0.8333, 0.6667, 0.3662], ["Si", 0.8333, 0.1667, 0.3662], ["C", 0.1667, 0.6667, 0.3529], ["C", 0.3333, 0.0, 0.3529], ["C", 0.1667, 0.1667, 0.3529], ["C", 0.3333, 0.5, 0.3529], ["C", 0.5, 0.8333, 0.3529], ["C", 0.5, 0.3333, 0.3529], ["C", 0.6667, 0.6667, 0.3529], ["C", 0.8333, 0.0, 0.3529], ["C", 0.6667, 0.1667, 0.3529], ["C", 0.8333, 0.5, 0.3529], ["C", 0.0, 0.8333, 0.3529], ["C", 0.0, 0.3333, 0.3529], ["H", 0.1667, 0.6667, 0.3303], ["H", 0.3333, 0.0, 0.3303], ["H", 0.1667, 0.1667, 0.3303], ["H", 0.3333, 0.5, 0.3303], ["H", 0.5, 0.8333, 0.3303], ["H", 0.5, 0.3333, 0.3303], ["H", 0.6667, 0.6667, 0.3303], ["H", 0.8333, 0.0, 0.3303], ["H", 0.6667, 0.1667, 0.3303], ["H", 0.8333, 0.5, 0.3303], ["H", 0.0, 0.8333, 0.3303], ["H", 0.0, 0.3333, 0.3303], ["Si", 0.9935, 0.491, 0.9969], ["Si", 0.1688, 0.8399, 0.9971], ["Si", 0.9939, 0.9967, 0.9998], ["Si", 0.1644, 0.3339, 0.0013], ["Si", 0.3335, 0.6699, 0.9992], ["Si", 0.3294, 0.1675, 0.0011], ["Si", 0.4975, 0.4991, 0.0009], ["Si", 0.6583, 0.8281, 1.0], ["Si", 0.5003, 0.9996, 0.0034], ["Si", 0.6604, 0.3255, 0.9997], ["Si", 0.8315, 0.6661, 0.9991], ["Si", 0.829, 0.1623, 0.0014], ["C", 0.1614, 0.6653, 0.0097], ["C", 0.3316, 0.0006, 0.0134], ["C", 0.1609, 0.1644, 0.0137], ["C", 0.3315, 0.5018, 0.0135], ["C", 0.4967, 0.8308, 0.0146], ["C", 0.4981, 0.3326, 0.0137], ["C", 0.6652, 0.665, 0.0132], ["C", 0.8278, 0.9955, 0.0133], ["C", 0.6666, 0.166, 0.0149], ["C", 0.8304, 0.4972, 0.0109], ["C", 0.0001, 0.8326, 0.0123], ["C", 0.9967, 0.3312, 0.0134], ["Si", 0.165, 0.6663, 0.0518], ["Si", 0.3322, 0.9999, 0.0533], ["Si", 0.1651, 0.1658, 0.0533], ["Si", 0.3331, 0.5007, 0.0532], ["Si", 0.4998, 0.8322, 0.0537], ["Si", 0.5, 0.3332, 0.0533], ["Si", 0.6665, 0.6663, 0.0531], ["Si", 0.8321, 0.9989, 0.0532], ["Si", 0.6671, 0.1669, 0.054], ["Si", 0.8331, 0.4997, 0.0522], ["Si", 0.0006, 0.8332, 0.0526], ["Si", 0.9996, 0.3332, 0.0532], ["C", 0.1667, 0.5, 0.0664], ["C", 0.3333, 0.8333, 0.0664], ["C", 0.1667, 1.0, 0.0664], ["C", 0.3333, 0.3333, 0.0664], ["C", 0.5, 0.6667, 0.0664], ["C", 0.5, 0.1667, 0.0664], ["C", 0.6667, 0.5, 0.0664], ["C", 0.8333, 0.8333, 0.0664], ["C", 0.6667, 1.0, 0.0664], ["C", 0.8333, 0.3333, 0.0664], ["C", 0.0, 0.6667, 0.0664], ["C", 0.0, 0.1667, 0.0664], ["Si", 0.1667, 0.5, 0.1064], ["Si", 0.3333, 0.8333, 0.1064], ["Si", 0.1667, 1.0, 0.1064], ["Si", 0.3333, 0.3333, 0.1064], ["Si", 0.5, 0.6667, 0.1064], ["Si", 0.5, 0.1667, 0.1064], ["Si", 0.6667, 0.5, 0.1064], ["Si", 0.8333, 0.8333, 0.1064], ["Si", 0.6667, 1.0, 0.1064], ["Si", 0.8333, 0.3333, 0.1064], ["Si", 0.0, 0.6667, 0.1064], ["Si", 0.0, 0.1667, 0.1064], ["C", 0.1667, 0.6667, 0.1197], ["C", 0.3333, 0.0, 0.1197], ["C", 0.1667, 0.1667, 0.1197], ["C", 0.3333, 0.5, 0.1197], ["C", 0.5, 0.8333, 0.1197], ["C", 0.5, 0.3333, 0.1197], ["C", 0.6667, 0.6667, 0.1197], ["C", 0.8333, 0.0, 0.1197], ["C", 0.6667, 0.1667, 0.1197], ["C", 0.8333, 0.5, 0.1197], ["C", 0.0, 0.8333, 0.1197], ["C", 0.0, 0.3333, 0.1197], ["Si", 0.1667, 0.6667, 0.1596], ["Si", 0.3333, 0.0, 0.1596], ["Si", 0.1667, 0.1667, 0.1596], ["Si", 0.3333, 0.5, 0.1596], ["Si", 0.5, 0.8333, 0.1596], ["Si", 0.5, 0.3333, 0.1596], ["Si", 0.6667, 0.6667, 0.1596], ["Si", 0.8333, 0.0, 0.1596], ["Si", 0.6667, 0.1667, 0.1596], ["Si", 0.8333, 0.5, 0.1596], ["Si", 0.0, 0.8333, 0.1596], ["Si", 0.0, 0.3333, 0.1596], ["C", 1.0, 0.5, 0.1728], ["C", 0.1667, 0.8333, 0.1728], ["C", 0.0, 0.0, 0.1728], ["C", 0.1667, 0.3333, 0.1728], ["C", 0.3333, 0.6667, 0.1728], ["C", 0.3333, 0.1667, 0.1728], ["C", 0.5, 0.5, 0.1728], ["C", 0.6667, 0.8333, 0.1728], ["C", 0.5, 1.0, 0.1728], ["C", 0.6667, 0.3333, 0.1728], ["C", 0.8333, 0.6667, 0.1728], ["C", 0.8333, 0.1667, 0.1728], ["Si", 1.0, 0.5, 0.2128], ["Si", 0.1667, 0.8333, 0.2128], ["Si", 0.0, 0.0, 0.2128], ["Si", 0.1667, 0.3333, 0.2128], ["Si", 0.3333, 0.6667, 0.2128], ["Si", 0.3333, 0.1667, 0.2128], ["Si", 0.5, 0.5, 0.2128], ["Si", 0.6667, 0.8333, 0.2128], ["Si", 0.5, 1.0, 0.2128], ["Si", 0.6667, 0.3333, 0.2128], ["Si", 0.8333, 0.6667, 0.2128], ["Si", 0.8333, 0.1667, 0.2128], ["C", 0.1667, 0.6667, 0.2261], ["C", 0.3333, 0.0, 0.2261], ["C", 0.1667, 0.1667, 0.2261], ["C", 0.3333, 0.5, 0.2261], ["C", 0.5, 0.8333, 0.2261], ["C", 0.5, 0.3333, 0.2261], ["C", 0.6667, 0.6667, 0.2261], ["C", 0.8333, 0.0, 0.2261], ["C", 0.6667, 0.1667, 0.2261], ["C", 0.8333, 0.5, 0.2261], ["C", 0.0, 0.8333, 0.2261], ["C", 0.0, 0.3333, 0.2261], ["H", 0.1667, 0.6667, 0.2487], ["H", 0.3333, 0.0, 0.2487], ["H", 0.1667, 0.1667, 0.2487], ["H", 0.3333, 0.5, 0.2487], ["H", 0.5, 0.8333, 0.2487], ["H", 0.5, 0.3333, 0.2487], ["H", 0.6667, 0.6667, 0.2487], ["H", 0.8333, 0.0, 0.2487], ["H", 0.6667, 0.1667, 0.2487], ["H", 0.8333, 0.5, 0.2487], ["H", 0.0, 0.8333, 0.2487], ["H", 0.0, 0.3333, 0.2487], ["O", 0.66, 0.9133, 0.8135], ["O", 0.7578, 0.8161, 0.6604], ["O", 0.9501, 0.6084, 0.7744], ["Ge", 0.2145, 0.5592, 0.7911], ["Ge", 0.3267, 0.2349, 0.891], ["Ge", 0.896, 0.194, 0.881], ["O", 0.1713, 0.5608, 0.755], ["N", 0.049, 0.4518, 0.8101], ["Ge", 0.9027, 0.5407, 0.6933], ["O", 0.0201, 0.5012, 0.6141], ["N", 0.4067, 0.2576, 0.7595], ["O", 0.8306, 0.8413, 0.9134], ["Ge", 0.0177, 0.5698, 0.7437], ["Ge", 0.3442, 0.8081, 0.6654], ["N", 0.9145, 0.366, 0.8725], ["O", 0.3507, 0.6941, 0.9649], ["N", 0.0415, 0.7027, 0.7167], ["Ge", 0.0772, 0.0955, 0.6898], ["O", 0.9542, 0.9346, 0.707], ["N", 0.3185, 0.1789, 0.965], ["O", 0.2918, 0.8707, 0.8895], ["O", 0.3986, 0.6994, 0.9104], ["O", 0.4965, 0.5297, 0.6153], ["N", 0.6521, 0.8157, 0.963], ["Ge", 0.0776, 0.4979, 0.648], ["O", 0.1721, 0.6651, 0.6653], ["O", 0.9296, 0.9054, 0.8136], ["Ge", 0.9951, 0.2991, 0.9487], ["Ge", 0.3342, 0.2992, 0.7919], ["Ge", 0.9965, 0.8321, 0.731], ["O", 0.65, 0.3197, 0.6143], ["O", 0.0234, 0.0057, 0.6143], ["O", 0.3293, 0.9655, 0.6573], ["Sc", 0.5498, 0.056, 0.8874], ["N", 0.1656, 0.3388, 0.9644], ["O", 0.8306, 0.1644, 0.966], ["Ge", 0.3296, 0.3433, 0.9509], ["Ge", 0.5071, 0.1655, 0.6302], ["Ge", 0.4341, 0.0755, 0.6921], ["N", 0.4602, 0.2614, 0.8124], ["O", 0.6488, 0.2968, 0.9658], ["O", 0.9733, 0.9821, 0.965], ["Ge", 0.1304, 0.1473, 0.842], ["Sc", 0.5407, 0.9615, 0.735], ["Ge", 0.8833, 0.4717, 0.7999], ["N", 0.1916, 0.0573, 0.9077], ["O", 0.2677, 0.2966, 0.8616], ["O", 0.874, 0.0223, 0.7656], ["O", 0.8316, 0.6809, 0.9643], ["O", 0.9717, 0.1117, 0.8583], ["N", 0.4792, 0.0132, 0.8411], ["N", 0.66, 0.8448, 0.6123], ["O", 0.6431, 0.6588, 0.8046], ["Ge", 0.2392, 0.6826, 0.8954], ["Sc", 0.768, 0.9901, 0.6435], ["O", 0.9902, 0.2332, 0.9149], ["O", 0.1756, 0.3217, 0.6108], ["Ge", 0.0155, 0.0178, 0.7837], ["O", 0.727, 0.7589, 0.8595], ["O", 0.4126, 0.8912, 0.6992], ["O", 0.4474, 0.0986, 0.9255], ["O", 0.8299, 0.6646, 0.6159], ["Sc", 0.8651, 0.4572, 0.9083], ["Ge", 0.6132, 0.1413, 0.9444], ["O", 0.7279, 0.3235, 0.7845], ["Ge", 0.1625, 0.9243, 0.88], ["Ge", 0.8456, 0.725, 0.6512], ["Ge", 0.2545, 0.1325, 0.7376], ["Ge", 0.5124, 0.6777, 0.7865], ["O", 0.3452, 0.1533, 0.614], ["O", 0.1648, 0.2127, 0.7196], ["O", 0.9951, 0.7718, 0.8757], ["O", 0.5767, 0.7797, 0.7552], ["O", 0.3366, 0.669, 0.6123], ["O", 0.5898, 0.9694, 0.9236], ["Ge", 0.818, 0.7221, 0.8864], ["Ge", 0.1235, 0.2431, 0.6433], ["O", 0.0782, 0.5956, 0.9131], ["O", 0.8461, 0.1547, 0.6148], ["O", 0.7219, 0.0586, 0.8748], ["O", 0.7503, 0.5476, 0.8974], ["O", 0.3515, 0.483, 0.7868], ["O", 0.7106, 0.9728, 0.7174], ["Ge", 0.4974, 0.9228, 0.8121], ["O", 0.1873, 0.8717, 0.962], ["N", 0.145, 0.1865, 0.8031], ["O", 0.513, 0.9966, 0.9694], ["O", 0.3755, 0.3727, 0.9153], ["O", 0.4667, 0.2111, 0.8745], ["O", 0.7838, 0.5865, 0.6775], ["O", 0.4843, 0.7701, 0.6591], ["O", 0.4821, 0.49, 0.9664], ["Ge", 0.7662, 0.8857, 0.7405], ["O", 0.8804, 0.4277, 0.7237], ["O", 0.9199, 0.4324, 0.6679], ["N", 0.1169, 0.9701, 0.7581], ["O", 0.5508, 0.2028, 0.6664], ["O", 0.9759, 0.4504, 0.9621], ["Ge", 0.8185, 0.8288, 0.9497], ["O", 0.9624, 0.1369, 0.6671], ["Ge", 0.4978, 0.8027, 0.9418], ["Ge", 0.5372, 0.217, 0.7808], ["Ge", 0.5034, 0.6945, 0.6265], ["O", 0.8153, 0.7519, 0.7445], ["O", 0.5111, 0.0327, 0.7793], ["Ge", 0.7496, 0.8198, 0.8253], ["O", 0.1745, 0.8523, 0.6128], ["O", 0.0296, 0.8355, 0.6594], ["O", 0.7227, 0.2443, 0.9157], ["O", 0.1719, 0.4123, 0.6592], ["O", 0.2693, 0.0434, 0.7078], ["O", 0.5119, 0.0169, 0.6141], ["O", 0.5419, 0.1369, 0.7236], ["Ge", 0.4008, 0.1262, 0.8402], ["Ge", 0.1552, 0.9729, 0.6365], ["N", 0.3833, 0.7292, 0.7999], ["Ge", 0.026, 0.4961, 0.8478], ["Ge", 0.2734, 0.0329, 0.941], ["O", 0.2036, 0.6224, 0.8593], ["N", 0.2027, 0.022, 0.8462], ["O", 0.8922, 0.5438, 0.8334], ["N", 0.2017, 0.1394, 0.6594]]}, "definitions": "The barrier for holes is the channel's valence edge less the insulator's, and that for electrons is the insulator's conduction edge less the channel's. By our own rule, the glass's valence edge passes over one filled level for every 20 anions, which in oxides usually puts it 0.2 to 0.7 eV under the highest, and with nitrogen can put it further. Its conduction edge passes over up to as many empty levels that are spread over fewer than ten atoms.", "run_times": ["r²SCAN and HSE06 on the channel's crystal (8 atoms): 8 s on 16 vCPUs (Intel Xeon).", "melt, quench and vibrations of the glass with PET-MAD, 6 runs (111 atoms): 2,089 to 2,262 s each on 4 vCPUs (AMD EPYC).", "r²SCAN relaxation of the glass in the DFT code, 6 runs (111 atoms): 370 to 761 s each on 16 vCPUs (AMD EPYC, Intel Xeon).", "levels of the glass in the DFT code, once with HSE06 and twice with dielectric-dependent PBE0, 6 runs (111 atoms): 310 to 1,553 s each on 16 vCPUs (AMD EPYC, Intel Xeon).", "melt and quench of the insulator on the channel with PET-MAD, 10 runs (290 atoms): 1,181 to 2,045 s each on 16 vCPUs (AMD EPYC).", "r²SCAN relaxation of the stack in the DFT code, 10 runs (386 atoms): 203 to 824 s each on 16 vCPUs (AMD EPYC, Intel Xeon)."]}